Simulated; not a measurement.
{"material": "amorphous Si₆₇La₂₀Zr₁₃ oxide", "nominal_atomic_percent": {"La": 6.9, "O": 65.52, "Si": 23.1, "Zr": 4.48}, "how_its_cells_were_made": "The learned potential PET-MAD-S 1.6 cooled 6 melts of about 100 atoms (starting temperature 3800 to 4200 K) at 84 to 93 K/ps, with its pressure corrected to DFT's, to 45% of their starting temperature, and then to 300 K in a few ps. VASP, in r²SCAN+rVV10 without spin, then relaxed each glass's atoms and volume at 0 K. Springs kept the hot anions from pairing. So fast a quench leaves more disorder than a real glass has, and the composition may really crystallise or unmix.", "cell": "Number 3 of 6. One cell's values scatter about the glass's.", "atoms_in_the_cell": {"La": 6, "O": 65, "Si": 23, "Zr": 5}, "structure": {"method": "A learned potential's quench, last relaxed in r²SCAN+rVV10 by our DFT code.", "cubic_cell_side_angstrom": 11.279, "positions_angstrom": {"La": [[3.08, 8.97, 8.92], [10.11, 6.64, 8.68], [7.33, 9.47, 9.51], [4.38, 6.84, 0.47], [1.9, 3.73, 2.58], [1.79, 1.21, 10.93]], "O": [[4.49, 4.83, 9.9], [2.74, 3.34, 0.3], [10.72, 10.37, 1.72], [8.16, 8.34, 2.41], [9.0, 6.44, 4.05], [8.13, 3.03, 1.07], [9.42, 10.74, 8.28], [6.48, 0.25, 0.12], [6.75, 4.99, 7.68], [4.05, 4.14, 7.09], [5.66, 2.71, 0.2], [9.34, 11.04, 10.78], [10.0, 10.0, 4.41], [9.89, 3.3, 3.07], [2.92, 0.6, 4.59], [6.18, 4.21, 2.39], [2.97, 0.19, 8.39], [8.59, 7.82, 9.57], [4.68, 7.43, 9.61], [2.38, 3.35, 9.06], [8.32, 2.81, 7.82], [1.1, 7.55, 8.99], [6.35, 8.43, 0.38], [7.88, 9.59, 6.61], [10.33, 1.78, 9.28], [2.4, 8.07, 11.21], [9.48, 6.22, 1.58], [8.51, 7.04, 6.56], [4.12, 3.38, 3.94], [3.91, 0.56, 11.11], [1.54, 4.93, 7.15], [0.49, 10.93, 9.8], [3.79, 5.3, 2.26], [8.39, 0.12, 1.93], [5.34, 5.7, 4.42], [10.57, 4.08, 0.62], [5.59, 7.61, 2.65], [10.8, 2.93, 6.92], [10.78, 8.09, 2.92], [1.7, 6.87, 5.36], [5.38, 1.44, 9.17], [8.58, 4.45, 5.77], [3.62, 7.08, 7.16], [6.59, 7.95, 5.0], [3.95, 7.98, 4.66], [2.21, 5.63, 10.53], [11.19, 6.62, 11.03], [6.31, 1.57, 2.42], [10.39, 1.6, 1.05], [0.8, 4.34, 4.69], [2.44, 2.34, 6.59], [10.68, 6.01, 6.13], [6.28, 7.71, 7.64], [10.04, 4.43, 8.99], [0.58, 1.54, 4.13], [6.37, 3.01, 5.96], [5.17, 10.17, 8.6], [1.21, 10.25, 3.52], [2.5, 9.3, 6.46], [0.87, 5.63, 1.99], [0.25, 11.19, 6.54], [2.0, 1.2, 2.05], [9.11, 1.29, 5.39], [4.71, 0.74, 6.65], [6.2, 10.13, 2.42]], "Si": [[9.37, 7.32, 2.75], [4.63, 0.34, 8.22], [6.8, 0.18, 1.75], [4.87, 4.65, 3.25], [10.29, 0.14, 9.44], [6.59, 2.92, 1.52], [1.71, 0.54, 3.48], [7.46, 3.8, 6.87], [9.7, 3.03, 1.5], [3.03, 4.25, 10.29], [2.91, 7.82, 5.9], [10.99, 9.69, 3.19], [2.51, 3.69, 7.47], [1.39, 7.03, 10.49], [0.91, 5.51, 5.76], [6.65, 8.65, 1.92], [5.3, 1.26, 10.8], [9.71, 0.12, 1.04], [10.89, 5.64, 1.04], [5.34, 7.32, 4.24], [9.9, 3.02, 8.28], [9.16, 5.96, 5.55], [7.26, 8.13, 6.47]], "Zr": [[10.46, 2.67, 4.96], [4.49, 2.53, 5.77], [5.09, 6.05, 8.18], [9.52, 10.85, 6.16], [2.13, 0.13, 6.44]]}}, "density": {"method": "The volume that VASP's r²SCAN+rVV10 gave after the learned potential's quench.", "known_error": "It was 4% from the measured density (root mean square) in 45 oxide glasses and dense films.", "g_per_cm3": 3.44}, "thermal_conductivity": {"method": "Calculated by the harmonic theory of Allen and Feldman, in r²SCAN+rVV10 without spin, by our plane-wave PAW DFT code. That relaxed the cell's atoms again at its volume, to 0.003 eV/Å, and found its force constants by perturbation theory, at 500 eV and Γ. They were interpolated to 4×4×4 wavevectors, with the long-ranged forces of the Born charges. A mode's diffusivity sums its couplings to the others by the heat flux, and we gave that sum's delta function a Gaussian's standard deviation of 1.4 meV, which is four spacings of the lower half of the modes. The modes have Bose–Einstein statistics, and the structure is frozen at every temperature. Anharmonicity, the long free paths of sound waves, any electrons' heat and a film's interfaces are left out.", "known_error": "It usually reads low, and it failed its check on films. For about 55 bulk oxide glasses at room temperature, it gave a median 0.8 of the measured value, and 0.65 to 1.1 for eight in ten. About a quarter of those were measured as diffusivities, which we multiplied by our own heat capacities. For 19 oxide and nitride films the median was 0.8 too, but that range was 0.5 to 1.6, and it predicted the changes between one laboratory's films no better than assuming none. In–Zn and In–Ga–Zn oxides read 0.45 to 0.75, and no oxide of Hf or Zr could be checked. Other temperatures are nearly unchecked, and the cold values can be much lower still, as Si₃N₄'s was at 100 K.", "at_300_k_w_per_m_k": 0.686, "along_x_y_and_z_at_300_k_w_per_m_k": [0.693, 0.727, 0.64], "by_temperature_w_per_m_k": {"100 K": 0.373, "150 K": 0.495, "200 K": 0.579, "250 K": 0.64, "300 K": 0.686, "400 K": 0.751, "500 K": 0.793, "600 K": 0.82}}, "dielectric_response": {"method": "Perturbation theory in r²SCAN+rVV10 by our DFT code, on a shifted 2×2×2 mesh, with the ions' part from the harmonic modes at Γ. One soft mode can dominate that part in a cell.", "known_error": "These weren't themselves checked against measurements. In 356 oxide cells both constants were a median 2% above those of a method in VASP, whose static constant erred by about 25% against measured oxides. That one was 1.6 to 1.8 times too high for five of nine films with much La or Zr, and only 0.4 to 0.6 of the four highest measured constants, those of Nb₂O₅, SrTa₂O₆, LaLuO₃ and a bismuth borate.", "electronic_dielectric_constant": 2.78, "static_dielectric_constant": 8.38, "mean_born_charges_e": {"La": 3.9, "O": -1.87, "Si": 3.28, "Zr": 4.55}}, "run_times": ["r²SCAN+rVV10 relaxation, perturbation theory with a field and Allen–Feldman sums in our DFT code (99 atoms): 502 s on 16 vCPUs (AMD EPYC)."]}